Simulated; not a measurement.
{"formula": "Cs2NaAlBr6", "space_group": "P-3m1", "property": "relaxed structure and formation energy", "method": {"name": "r²SCAN+rVV10", "program": "dft"}, "notes": ["The hull is built from a list of measured and predicted phases of these elements, in the same method. Most of those were relaxed by a learned potential and then loosely by DFT, which in a few left the potential's cell as it was.", "The formation energy is relative to bcc Cs, bcc Na, fcc Al and solid Br₂.", "Our list of phases has no other structure of this formula, so none was compared.", "The gap of a halide in r²SCAN+rVV10 is typically 25 to 35% too narrow, by our tests."], "structure": {"cell": {"a": 7.492, "c": 6.697}, "sites": [["Cs", "2d", "1/3", "2/3", 0.2563], ["Na", "1a", 0, 0, 0], ["Al", "1b", 0, 0, 0.5], ["Br", "6i", 0.1606, 0.8394, 0.7143]], "relaxed_in": "r²SCAN+rVV10", "before_relaxation": {"source": "a calculated one from the Alexandria database", "space_group": "P-3m1", "cell": {"a": 7.791, "c": 7.094}, "sites": [["Cs", "2d", "1/3", "2/3", 0.2986], ["Na", "1a", 0, 0, 0], ["Al", "1b", 0, 0, 0.5], ["Br", "6i", 0.1542, 0.8458, 0.7082]]}}, "values": {"formation_energy_eV_per_atom": -1.726, "energy_above_hull_meV_per_atom": 26, "cohesive_energy_eV_per_atom": 3.26, "band_gap_eV": 3.82, "gap_is_direct": true, "least_direct_gap_eV": 3.82, "density_g_per_cm3": 4.06, "volume_Å3_per_atom": 32.56, "magnetic_order": "none", "dimensions_of_bonding": 3, "is_polar": false, "nearest_neighbours_Å": {"Al–Br": 2.53, "Na–Br": 2.83, "Cs–Br": 3.75}, "neighbours": {"Cs": "12 Br (6 at 3.75, 3 at 3.80 and 3 at 4.27 Å) [CsBr₁₂ anticuboctahedron]", "Na": "6 Br at 2.83 Å [NaBr₆ octahedron, angles 79 to 101°]", "Al": "6 Br at 2.53 Å [AlBr₆ octahedron]", "Br": "1 Al at 2.53 Å, 1 Na at 2.83 Å and 4 Cs (2 at 3.75, 1 at 3.80 and 1 at 4.27 Å)"}, "shortest_distances_of_other_pairs_Å": {"Na–Al": 3.35}, "lowest_mixture_of_other_formulas": [{"formula": "CsAlBr4", "space_group": "P2_12_12_1", "share_of_atoms": 0.6, "formation_energy_eV_per_atom": -1.634, "structure_is_by_analogy": true}, {"formula": "CsBr", "space_group": "Pm-3m", "share_of_atoms": 0.2, "formation_energy_eV_per_atom": -2.06, "structure_is_from": "the Materials Project"}, {"formula": "NaBr", "space_group": "Fm-3m", "share_of_atoms": 0.2, "formation_energy_eV_per_atom": -1.8, "structure_is_from": "the Materials Project"}], "energy_above_that_mixture_meV_per_atom": 26}, "notes_on_the_results": {"notes": ["DFT reaches this structure both by itself and after a learned potential has taken the relaxation's first steps. No distortion of lower symmetry was looked for, except any that an order of spins or orbitals brings, so the crystal may be unstable against one.", "Through its 6 Br, Na shares faces with 2 Al. Through its 6 Br, Al shares faces with 2 Na. That count leaves out Cs.", "The CsAlBr₄ in the mixture lies 5 meV per atom below a measured form, which is in space group Pnma (COD 1557179).", "No moments survive from a start with parallel spins.", "The band gap is direct, at Γ."], "on_the_method": {"known_error": "On compounds with a large volume per atom in our tests, it missed measured formation enthalpies by 0.06 eV per atom and volumes by 1.7% on average. Its competing phases and elements may have used any of our builds. Put on one zero, their energies agreed within 0.13 meV per atom in nine of ten, but about one magnetic run in fifty ended in another state."}}, "run_times": {"relaxation_and_ground_state": ["The learned potential PET-MAD, first guess at the structure, which DFT may not use (10 atoms): 11 s on 4 vCPUs (AMD EPYC).", "r²SCAN+rVV10 single point, 3 runs (10 atoms): from 10 s (36 k-points, spin-polarised) to 11 s (150 k-points) on 4 vCPUs (Intel Xeon), summing to 32 s.", "r²SCAN+rVV10 relaxation, 2 runs (10 atoms): 10 s (18 k-points, 5 steps) and 14 s (36 k-points, 6 steps) on 4 vCPUs (Intel Xeon).", "r²SCAN+rVV10 single point with band energies, 2 runs (10 atoms, 36 k-points): 7 s (bands at 3 k-points) and 24 s (bands at 39 k-points) on 4 vCPUs (Intel Xeon).", "Together these used 6.5 vCPU-minutes."]}}